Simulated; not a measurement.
{"property": "capture of carriers at a defect's level", "host": "Hf₀.₅Zr₀.₅O₂ in hafnia's polar orthorhombic form, with Hf and Zr in alternate (001) planes", "formula": "HfZrO4", "space_group": "Pc", "defect": "C on a site of O next to Y on a site of Zr", "symbol": "C_O–Y_Zr", "level": "(+1/0)", "lies_on": "site 2 of O's 4 kinds (2 Hf and 1 Zr at a mean 2.11 Å in the crystal)", "method": "Every value is calculated by DFT, and not measured, in our plane-wave PAW DFT code. Each is under its method's name: the screened hybrid HSE06; DD-r²SCAN, which is r²SCAN with a share of 1/ε∞ = 0.205 of unscreened exact exchange; the middle-range hybrid HISS; or plain r²SCAN, whose gap is too narrow. The cell has 144 sites, on r²SCAN's lattice, with one mean-value k-point and smooth cutoffs centred on 510 eV (HSE06 and HISS) and 540 eV (DD-r²SCAN and r²SCAN). Each charge's start came from a search of many sites, shapes and spins in r²SCAN and HSE06, on an earlier build. HSE06 relaxed those starts. To find two states that a downhill path joins, one charge's structure is then given the other charge and relaxed. Each method relaxed both states at those spins, and followed each along the line through the minima, with closed shells kept unpolarised. Lower electronic states were searched for at both minima's structures, and not at the other points. The points take a looser SCF tolerance than the default, which moved a test's energy by under 0.2 meV. Where the carrier leaves its orbital on the defect, the difference of the two curves is extended as a straight line. Levels have Kumagai and Oba's correction (Phys. Rev. B 89, 195205), and count from that method's own band edges. The ions beyond the cell are added, as a second vibration that a point charge displaces, to the relaxation energies, Huang–Rhys factors, light, barriers and cross-sections. Cross-sections follow Alkauskas, Yan and Van de Walle (Phys. Rev. B 90, 075202), on each method's anharmonic curves. All take HSE06's electron–phonon coupling with the bands within 26 meV of the edge, uncorrected for the cell's charge, and a point charge's Sommerfeld factor at HSE06's harmonic mean mass. That analysis is by our own code. There is no spin–orbit coupling, dispersion term, vibrational entropy or narrowing of the gap by vibrations.", "lab_check": {"result": "This kind missed most of the marks that were set before it was compared with measurements. Only its levels passed. The figures are HSE06's, mostly for Si, Ge and GaN, and no gate oxide or silicon nitride was checked.", "levels": "Passed in HSE06 and DD-r²SCAN, and missed in the other two. 55 of 57 were found, and missed by 0.13 eV on average (10% of the gap), and by up to 0.67. DD-r²SCAN's missed by 0.13, HISS's by 0.18 and r²SCAN's by 0.28. Differences within a host missed by 0.14 eV, which is 90% of their mean size, though those over 0.2 eV had the right sign in 93% of pairs. The only three in oxides (Ga₂O₃ and ZnO) were all about 0.4 eV too shallow (34 to 71% of their depth). HSE06's gaps of GaN and AlN are 8% too narrow, and the other hybrids' 5 to 16% too wide. Oxides' gaps may be further off.", "relaxation_energies": "Missed. 20 were too large by 0.17 eV on average (53% of the measured mean), as an offset and not a factor, and the other hybrids' were larger still. In GaN about 0.07 eV of that comes from how the measured ones are defined. Changes within a host were good to 28%, and those over 0.1 eV had the right sign in 96% of pairs. Ten phonon energies were 37% too low, largely as they leave out the ions beyond the cell.", "light": "Missed. All 16 energies were too low, by 0.45 eV on average (17%; DD-r²SCAN's missed by 12% and HISS's by 11%) and by up to 1.3 in ZnO, though changes over 0.2 eV within a host all had the right sign. Ten widths in GaN were within 11% on average, but their order was unreliable.", "cross_sections": "Missed badly. 30 of 44 got a value. The 16 that release under three times their relaxation energy were off by a median factor of 10, and by up to 10⁵. The other 14 were off by a median factor of about 6,000, and by up to 10¹⁰ or more, nearly all too low, as were all 7 at attractive centres.", "barriers": "Missed. The cross-sections' own had a value for only 11, which missed by 0.02 eV on average, or as much as their size. Of the 16 classical barriers on the curves, 8 were under 0.1 eV, and the rest were 0.12 to 2.3 eV. So a high barrier or a small cross-section here doesn't show that the real capture is slow."}, "known_error": "A random sample, of 69 levels of 25 defects, was repeated in HSE06 in a cell about twice as large, at one k-point. In gaps over 2 eV the levels moved by 0.3% of the gap on average, the relaxation energies by 1.5% of their mean and the barriers by 5% of theirs. In narrower gaps those were 1.3%, 7% and 27%, the last mostly in a few cases. Cross-sections typically moved under twofold, but at worst by over 10⁵ (in Ge). By the later, fuller set of those repeats, about one in nine distances between the minima, and one in seven Huang–Rhys factors, moved by 10% or more. Searching 26 crossings in all coordinates changed their barriers by about 20% of their mean, and lowered 5 by over 0.1 eV. In a small cell, VASP's HSE06 repeated 172 sums of the two relaxation energies to 0.3% of their mean in the wider gaps, and to 0.5% in the narrower. In one more it ended in another electronic state, and was 55% higher. A barrier that rests on an extended curve is rough. Searching 61 defects again, with three times the random moves, found a lower state at 7 of their 183 stable charges (4%).", "definitions": "Q is the mass-weighted distance along the straight line from the higher charge's minimum (x = 0) to the lower's (x = 1). A charge's relaxation energy is its energy at the other's structure above its own minimum. Its phonon energy is from the cell's curvature along Q about that minimum, and its Huang–Rhys factor counts the phonons in its relaxation. A barrier on the curves is the least classical energy at which the two states meet, with the carrier at its band's edge. Tunnelling or a crossing off the line can make a real activation energy far lower, and a repulsive centre's field adds to it. Marcus's is (released − λ)²/4λ, for the mean relaxation energy λ, where the two are within twofold. A capture is inverted if it releases more than the final charge's relaxation energy. Light's energies are vertical ones, between the level and that band's edge. They're given where they lie in the gap and both charges keep the carrier on the defect, and don't show that it glows. A width is at half height, for a Gaussian. It takes one vibration along the line for all those in the cell, and so is narrower than they would give wherever soft and stiff ones both take part. A cross-section is for direct capture by many phonons alone, into one final structure, and is the coefficient over √(3kT/m), with the density-of-states mass. It leaves out capture through excited or hydrogen-like states, other vibrations, Auger capture and light, so a real one can be far larger. The carrier is taken to be in its band, though many oxides trap holes by themselves. A host's atom between the sites, with an empty site beside it, has sometimes just swung aside by about 1 Å, with its bonds whole. A small v is a vacancy.", "notes_with_values_in_HSE06_unless_they_name_another_method": ["In this host HSE06 traps a hole with no defect, about 0.35 eV from its band's edge. So a defect binds one only by as much as its level is deeper than that.", "Some of these results are doubtful; see the notes after them."], "band_gap_eV": {"HSE06": 5.62, "DD-r²SCAN": 6.33, "HISS": 6.49, "r²SCAN": 4.47}, "level_above_valence_band_eV": {"HSE06": 3.24, "DD-r²SCAN": 3.45, "HISS": 3.8, "r²SCAN": 2.32}, "distance_between_the_minima_u½Å": {"HSE06": 5.31, "DD-r²SCAN": 5.26, "HISS": 5.25, "r²SCAN": 5.23}, "longest_move_of_an_atom_Å": {"HSE06": 0.8, "DD-r²SCAN": 0.79, "HISS": 0.79, "r²SCAN": 0.78}, "part_of_each_relaxation_energy_from_ions_beyond_the_cell_eV": 0.29, "states": [{"charge": 1, "net_spin_μB": 0, "structure_in_HSE06": "One C lies between the sites, with 2 O at 1.49 to 1.50 Å and 2 Hf at 2.10 to 2.24 Å. One Y lies on a 7-fold site of Zr, with 7 O at 2.15 to 3.00 Å. A 3-fold site of O is empty, 1.18 Å from the C and 2.21 Å from the Y. Those two atoms are 3.31 Å apart.", "relaxation_energy_eV": {"HSE06": 1.83, "DD-r²SCAN": 1.82, "HISS": 1.93, "r²SCAN": 1.64}, "phonon_energy_meV": {"HSE06": 67, "DD-r²SCAN": 66, "HISS": 71, "r²SCAN": 61}, "Huang_Rhys_factor": {"HSE06": 27.0, "DD-r²SCAN": 27.0, "HISS": 27.0, "r²SCAN": 26.0}}, {"charge": 0, "net_spin_μB": 1, "structure_in_HSE06": "One C lies 0.68 Å from a 3-fold site of O, with 1 O at 1.41 Å, 2 Hf at 2.18 to 2.21 Å, 1 Y at 2.52 Å and 1 Zr at 2.72 Å. One Y lies on a 7-fold site of Zr, with 7 O at 2.15 to 2.99 Å and 1 C at 2.52 Å. Those two atoms are 2.52 Å apart. Of the host's other atoms, these have drawn apart: Hf–O from 2.14 to 2.88 Å.", "relaxation_is_a_rough_one_from_an_extended_curve_in": "HSE06, DD-r²SCAN, HISS and r²SCAN", "relaxation_energy_eV": {"HSE06": 3.1, "DD-r²SCAN": 3.35, "HISS": 3.52, "r²SCAN": 2.95}, "phonon_energy_meV": {"HSE06": 34, "DD-r²SCAN": 35, "HISS": 36, "r²SCAN": 33}, "Huang_Rhys_factor": {"HSE06": 86.0, "DD-r²SCAN": 92.0, "HISS": 93.0, "r²SCAN": 84.0}}], "electron_capture": {"reaction": "C_O–Y_Zr(+1) + e⁻ → C_O–Y_Zr(0)", "centre": "attractive", "energy_released_eV": {"HSE06": 2.38, "DD-r²SCAN": 2.88, "HISS": 2.7, "r²SCAN": 2.15}, "barrier_rests_on_an_extended_curve_in": "HSE06, DD-r²SCAN, HISS and r²SCAN", "barrier_on_the_curves_eV": {"DD-r²SCAN": 0.04}, "Marcus's_barrier_eV": {"HSE06": 0.0, "DD-r²SCAN": 0.01, "HISS": 0.0, "r²SCAN": 0.0}, "absorbed_light_that_frees_the_carrier_eV": {"HSE06": 4.21, "DD-r²SCAN": 4.7, "HISS": 4.62, "r²SCAN": 3.79}, "no_cross_section": "No usable electron–phonon coupling was obtained."}, "hole_capture": {"reaction": "C_O–Y_Zr(0) + h⁺ → C_O–Y_Zr(+1)", "centre": "neutral", "energy_released_eV": {"HSE06": 3.24, "DD-r²SCAN": 3.45, "HISS": 3.8, "r²SCAN": 2.32}, "barrier_on_the_curves_eV": {"HSE06": "not found, as the level stops moving", "DD-r²SCAN": "not found, as the level stops moving", "HISS": "not found, as the level stops moving"}, "Marcus's_barrier_eV": {"HSE06": 0.06, "DD-r²SCAN": 0.07, "HISS": 0.11, "r²SCAN": 0.0}, "emitted_light_eV": {"HSE06": 1.41, "DD-r²SCAN": 1.63, "HISS": 1.87, "r²SCAN": 0.68}, "its_width_at_0_K_eV": {"HSE06": 0.43, "DD-r²SCAN": 0.44, "HISS": 0.44, "r²SCAN": 0.42}, "no_cross_section": "No usable electron–phonon coupling was obtained."}, "agreement_between_methods": {"the_level_lies": {"in the gap's upper half": "HSE06, DD-r²SCAN, HISS and r²SCAN"}, "the_electron's_capture_is": {"not inverted": "HSE06, DD-r²SCAN, HISS and r²SCAN"}, "the_hole's_capture_is": {"inverted": "HSE06, DD-r²SCAN, HISS and r²SCAN"}, "range_of_λ_among_the_hybrids_as_percent_of_its_mean": 10}, "atoms_in_HSE06": {"orbital_that_takes_the_carrier": "By Löwdin's projections at x = 0.43 and one k-point, which can make like atoms differ, it has 40% on C1 (mostly p), 12% on O2 (mostly p), 9% on Hf2 (mostly d), 7% on Y1 (mostly d) and 5% on O1 (mostly p), and 2% on the half of the atoms that is furthest from the defect.", "bonds_and_near_distances_that_change_most_Å_from_+1_to_0": ["O2–C1 1.497 → 2.761", "C1–Y1 3.306 → 2.519", "Zr3–C1 3.191 → 2.725", "Hf3–O1 2.607 → 2.882", "Zr2–O2 2.349 → 2.110", "Zr1–O2 2.166 → 2.025"], "columns": "atom | place at x = 0, in Å from the defect's middle | move to x = 1, in Å | moments at x = 0 and 1, in μB | Bader charges likewise", "nearest_atoms": ["C1 | -0.74 -0.62 1.13 | 0.20 0.08 -0.77 | 0.00 0.50 | -0.10 -0.60", "Y1 | 0.68 0.82 -1.49 | -0.04 -0.05 0.04 | 0.00 0.08 | 2.27 2.25", "O1 | -2.07 -0.83 0.49 | 0.14 0.05 -0.18 | 0.00 0.15 | -1.25 -1.26", "O2 | -1.11 -0.32 2.55 | -0.10 0.23 0.45 | 0.00 0.02 | -1.25 -1.36", "Hf1 | -1.78 1.21 1.05 | 0.08 -0.09 0.11 | 0.00 0.02 | 2.57 2.63", "O3 | 1.49 -1.01 -2.24 | 0.05 0.03 -0.05 | 0.00 0.00 | -1.38 -1.38", "Hf2 | 1.00 -2.03 1.13 | -0.02 0.05 -0.06 | 0.00 0.11 | 2.68 2.68", "O4 | 2.06 1.86 -0.12 | 0.00 0.01 -0.01 | 0.00 0.00 | -1.40 -1.40", "O5 | -1.18 -0.23 -2.21 | 0.02 -0.04 -0.15 | 0.00 0.02 | -1.37 -1.36", "O6 | -0.51 2.25 -2.80 | 0.01 -0.01 0.02 | 0.00 0.00 | -1.40 -1.40", "O7 | 2.26 1.87 -2.78 | 0.01 0.02 0.00 | 0.00 0.01 | -1.39 -1.39", "O8 | -0.60 2.27 -0.21 | -0.01 0.02 0.06 | 0.00 0.01 | -1.40 -1.39", "O9 | 2.49 -0.79 0.28 | 0.03 0.01 0.00 | 0.00 0.00 | -1.40 -1.40", "O10 | -0.59 -2.92 -0.22 | -0.08 -0.15 -0.03 | 0.00 0.00 | -1.38 -1.37", "Zr1 | -2.03 -1.95 3.63 | 0.01 0.11 -0.02 | 0.00 0.01 | 2.75 2.74", "Zr2 | 0.66 0.83 3.60 | -0.05 -0.04 0.03 | 0.00 0.00 | 2.75 2.74", "Zr3 | -1.95 -1.93 -1.52 | 0.05 -0.01 -0.03 | 0.00 0.03 | 2.73 2.71", "Hf3 | -4.35 -1.92 1.15 | -0.08 -0.04 0.00 | 0.00 0.01 | 2.77 2.75"]}, "curves_in_HSE06": {"columns": "x | Q in u½Å | the cell's energy in eV above its own minimum, of C_O–Y_Zr(+1) | of C_O–Y_Zr(0). Brackets mark a point that the curve leaves out, as one charge's electrons are changing their state there or before it, and a dash one that wasn't obtained.", "points": ["-0.30 | -1.60 | 2.685 | (4.918)", "-0.24 | -1.30 | 1.455 | (3.693)", "-0.18 | -0.94 | 0.610 | (2.851)", "-0.15 | -0.81 | 0.424 | (2.666)", "0.00 | 0.00 | 0.000 | (2.228)", "0.14 | 0.76 | 0.152 | (2.081)", "0.29 | 1.52 | 0.413 | 1.667", "0.43 | 2.28 | 0.655 | 1.128", "0.57 | 3.04 | 0.863 | 0.651", "0.71 | 3.80 | 1.059 | 0.296", "0.86 | 4.55 | 1.276 | 0.076", "1.00 | 5.31 | 1.545 | 0.000", "1.20 | 6.35 | 2.058 | 0.159", "1.37 | 7.30 | 2.746 | 0.628", "1.54 | 8.20 | (3.692) | 1.429", "1.71 | 9.09 | (4.981) | 2.632"]}, "host_crystal": {"primitive_cell_Å": ["0.0000 5.0511 0.0000", "-0.0077 0.0000 5.0781", "5.2654 0.0000 -0.0080"], "supercell_matrix": [[-2, 1, -1], [1, -2, -1], [-1, -2, 1]], "nearest_image_Å": 12.5, "means_over_directions_in_r²SCAN": {"optical_permittivity": 4.88, "static_permittivity": 23.6, "mean_longitudinal_optical_phonon_meV": 83}, "masses_of_one_band_and_valley_in_HSE06": {"electron": {"density_of_states": 1.8, "harmonic_mean": 1.8}, "hole": {"density_of_states": 2.5, "harmonic_mean": 1.7}}}, "notes_on_the_results": {"notes_with_values_in_HSE06_unless_they_name_another_method": ["This C_O–Y_Zr(+1) lies 0.08 eV above the lowest that was found at that charge, which lies on site 1 of O's 4 kinds (1 Hf and 2 Zr at a mean 2.11 Å in the crystal). The level between the two charges' lowest states, which needs a change of site, is at 3.32 eV from the valence band's edge.", "In C_O–Y_Zr(+1), C has left its site.", "At the other charge's structure C_O–Y_Zr(+1) has a lower electronic state than the one whose values are given: by 0.38 eV in HSE06 (net spin 2 μB), 0.54 eV in DD-r²SCAN (net spin 2 μB), 0.33 eV in HISS (net spin 0 μB) and 0.42 eV in r²SCAN (net spin 2 μB).", "C_O–Y_Zr(0) is never the lowest charge (a negative U), by at least 0.01 eV: +1 and -1 are equal at 3.32 eV from the valence band's edge, though their lowest states and its own aren't all on one kind of site.", "In HSE06, DD-r²SCAN and HISS the level stops moving along the line before it reaches the valence band. An excited state, which an extended curve may follow, or other motions could still take it there, so this doesn't show that holes are captured slowly.", "In HSE06, HISS and r²SCAN the carrier changes its orbital on the defect between the minima. The curves keep to one orbital, so barriers beyond that change are less sure.", "In HSE06, DD-r²SCAN, HISS and r²SCAN an atom moves by over 0.6 Å, so one straight vibration describes the change only roughly.", "In DD-r²SCAN the curves leave out one or more points at or between the minima, from where the energy or slope breaks from their trend, so barriers beyond that are less sure."]}, "run_times": ["HSE06 relaxation and search for lower electronic states in our DFT code, 4 runs (144 atoms): 33 to 42 s each on one H100.", "HSE06 in our DFT code: both charges' relaxations, the points of both curves, and the searches for lower electronic states (144 atoms): 417 s on one H100.", "HSE06 relaxation of the perfect supercell, and band edges in the primitive cell, in our DFT code (144 atoms): 24 s on one H200.", "DD-r²SCAN in our DFT code: both charges' relaxations, the points of both curves, and the searches for lower electronic states (144 atoms): 348 s on one H100.", "DD-r²SCAN relaxation of the perfect supercell, and band edges in the primitive cell, in our DFT code (144 atoms): 24 s on one H200.", "HISS in our DFT code: both charges' relaxations, the points of both curves, and the searches for lower electronic states (144 atoms): 480 s on one H100.", "HISS relaxation of the perfect supercell, and band edges in the primitive cell, in our DFT code (144 atoms): 34 s on one H200.", "r²SCAN in our DFT code: both charges' relaxations, the points of both curves, and the searches for lower electronic states (144 atoms): 1,311 s on 32 vCPUs (Intel Xeon 6975P-C).", "r²SCAN relaxation of the perfect supercell, and band edges in the primitive cell, in our DFT code (144 atoms): 17 s on 32 vCPUs (AMD EPYC)."]}